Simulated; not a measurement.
{"fragment": "NH2NH", "formula": "H3N2", "covered_by": "acac*, 4 in the cell, or 2.5 a nm²", "abbreviations": {"acac": "acetylacetonate, C5H7O2"}, "face": "Ru(0001)", "about": "Part of a network of reactions for the thermal atomic layer deposition of Ru on itself. The slab was cut from the crystal at rev-vdW-DF2's lattice (a = 2.711, c = 4.276 Å), and is 6.4 Å thick, with its lowest 50% of atoms held. In rev-vdW-DF2's tests of this slab with Cl, CO and an adatom, a finer k-mesh than the energies' moved an energy of adsorption by up to 0.01 eV (0.5%), a wider cell (where the site was the same) by 0.01 eV (0.6%), and more held layers by 0.07 eV (3.3%), where the percentages are of those energies' mean size.", "method": "Plane-wave PAW DFT in our DFT code. rev-vdW-DF2 made the structures and vibrations, from starts that learned potentials proposed, and r²SCAN+rVV10, optB88-vdW and RPBE are single points on those structures. optB88-vdW is close kin to rev-vdW-DF2, so their agreement shows little. RPBE has no dispersion, so it binds large fragments too weakly, to the slab and to each other. A star marks what is adsorbed. Energies are electronic, with no zero-point energy unless they say so. PET-MAD ran with D3 dispersion. The slab is Ru100, with its lowest 50 atoms held, in a cell of 1.59 nm² by 25 Å, with a dipole correction. Its k-mesh is 2×2 shifted for structures and 3×3 shifted for energies, which are extrapolated from a Gaussian smearing of 0.2 eV. Each energy had a search for lower electronic states. rev-vdW-DF2's also tested for a magnet, and the other methods have spin only where it found one. In a bond or a structure the slab's atoms are marked (s) and the layer's (l), and z is from the slab's highest atom under the layer alone. Atoms count as bonded within 1.22 times the sum of their covalent radii plus 0.1 Å, and hollows of different stacking aren't told apart. Wavenumbers are with the slab held still, so by the reduced mass the stretch of a bond to one of its atoms is too low, by up to about half where that atom is much the lighter. The layer is held still too, so the stretch of a heavy atom's bond to one of its light atoms can be several times too low. The layer's copies are spectators, and whatever the equation names is added to them. Every structure has that same count, which stay whole on the slab but are arranged anew, and its energy is taken against the layer alone, as its own search arranged it, which needn't be the lowest way. What is added can squeeze the spectators into the rest of a small cell, which can cost more than on a wide face at this coverage. Only a metal atom that is added, bare or in a complex, may bond to spectators, and not if one of its ligands is their like. Any other bond to one counts as another species, and so as another step. Whether such a layer would form, or last at a process's temperature, isn't tested here.", "the_layer_alone_in_rev-vdW-DF2": {"copies_by_their_bonds": {"C to 1 Ru (×2); O to 1 Ru (×2)": 2, "C to 1 Ru (×3); O to 1 Ru; O to 2 Ru": 1, "C to 1 Ru; H to 1 Ru (×2); O to 1 Ru (×2)": 1}}, "known_errors": ["Against 9 binding energies of H, O and small molecules on Ru, Rh and Ir, derived from measurements, the mean absolute error was 0.33 eV (29% of the mean size) in rev-vdW-DF2, 0.49 (43%) in r²SCAN+rVV10, 0.33 (29%) in optB88-vdW and 0.29 (25%) in RPBE. In rev-vdW-DF2, all of them were too strong. RPBE's error is mostly that of NH₃ and two alkanes, which it binds too weakly or not at all. In rev-vdW-DF2, 7 differences between them of over 0.2 eV (0.61 on average) were 25% off, and 100% had the right sign. So rev-vdW-DF2 missed our pass mark (0.2 eV and 25%, with differences under 50% off and 85% right in sign). Trends between faces are barely tested. No measured case had a halogen, a precursor or a large ligand, or was on Mo or a compound.", "That check is of clean faces. Among spectators only two values were checked, water's binding among O on Ru and CO's barrier to burning among O on Rh (with 0.44 of a layer, against the measured 0.5), and the mean absolute error was 0.18 eV (20% of the mean size) in rev-vdW-DF2, 0.33 (37%) in r²SCAN+rVV10, 0.18 (21%) in optB88-vdW and 0.27 (30%) in RPBE. These are too few for a pass.", "A lower arrangement may exist. A fragment that is no step's reactant has seldom had such a start.", "Of 161 random states and tops on covered faces, a search twice as long from another seed found one lower by over 0.1 eV for 29 (18%), by 1.12 eV at most, and only a higher one for 25. It found one for 1 of the 2 that had none.", "In 14 random cases with no spin in the narrower cells, VASP's r²SCAN+rVV10 gave the saddles' heights over their two ends within 0.008 eV of this program's on average (1.0% of their mean size), and 0.04 eV at worst."], "search": "The learned potential PET-MAD relaxed 73 starts, and then 48 changes to the lowest. Some were set aside, as it bonded to a spectator (1 start). Another learned potential relaxed the lowest again. DFT relaxed 4 of the proposed structures.", "reaction": "2 NH3(g) → NH2NH* + 1.5 H2(g)", "its_energy_eV": {"covered": {"rev-vdW-DF2": 0.6, "r²SCAN+rVV10": 0.76, "optB88-vdW": 0.37, "RPBE": 1.04, "range": "0.67 eV, 97% of their mean size (0.39 eV without RPBE)", "signs": "agree"}, "clean": {"rev-vdW-DF2": 0.04, "r²SCAN+rVV10": 0.05, "optB88-vdW": 0.08, "RPBE": 1.09}}, "rise_from_the_clean_face_eV": {"rev-vdW-DF2": 0.56, "r²SCAN+rVV10": 0.71, "optB88-vdW": 0.29, "RPBE": -0.05, "range": "0.76 eV, 189% of their mean size (0.42 eV without RPBE)", "signs": "differ, but only by RPBE's"}, "in_rev-vdW-DF2": {"bonded": "N to 2 Ru; N to 1 Ru", "bonded_on_the_clean_face": "N to 2 Ru; N to 1 Ru", "bonds_to_the_slab_Å": {"N1–Ru(s)": [2.1, 2.14], "N3–Ru(s)": [2.16]}, "own_bonds_Å": {"N1–H2": 1.03, "N1–N3": 1.45, "N3–H4": 1.03, "N3–H5": 1.04}, "bader_charge_e": -0.2, "bader_charges_e": {"N1": -0.7, "H2": 0.37, "N3": -0.71, "H4": 0.42, "H5": 0.42}, "work_function_eV": {"the_layer_alone": 3.63, "with_it": 3.2}, "wavenumbers_cm-1": "232 251 361 412 506 714 767 918 1052 1250 1257 1527 3172 3263 3290", "to_the_nearest_spectators_Å": ["H5–O(l) 2.00", "H4–O(l) 2.01", "H2–O(l) 2.46"], "structure_Å": "N1 0.00 0.00 1.52; H2 0.04 -0.63 2.34; N3 -0.06 1.40 1.88; H4 0.79 1.71 2.39; H5 -0.95 1.61 2.35; Ru(s) 1.28 -0.25 -0.12; Ru(s) -1.32 -0.23 -0.15; Ru(s) -0.05 2.13 -0.15; O(l) -2.91 1.62 1.95; O(l) 2.73 2.04 2.01; O(l) 0.12 -3.05 1.93"}, "notes": ["Some of the clean face's values are from a cell of another width."], "run_times": ["a search for a fragment's layers with the learned potential PET-MAD (226 atoms): 8,138 s on 16 vCPUs (AMD EPYC).", "anneals by molecular dynamics, and relaxations with a learned potential, and not DFT (156 atoms): 108 s on one shared H100.", "relaxations with a learned potential, and not DFT, 2 runs (156 to 161 atoms): 2 to 3 s each on one shared H100.", "rev-vdW-DF2 relaxation of a slab in our DFT code, 8 runs (156 to 161 atoms): 301 to 2,215 s each on 16 vCPUs (AMD EPYC, Intel Xeon).", "a run of our DFT code that needed more memory (156 atoms): 382 s on 16 vCPUs (AMD EPYC).", "rev-vdW-DF2 single point on a slab in our DFT code, with a search for lower electronic states (156 atoms): 546 s on 32 vCPUs (AMD EPYC).", "a search for a fragment's poses with the learned potential PET-MAD (105 atoms): 155 s on 16 vCPUs (AMD EPYC).", "a search for a fragment's poses among spectators with the learned potential PET-MAD (161 atoms): 996 s on 16 vCPUs (AMD EPYC).", "rev-vdW-DF2 single point on a slab in our DFT code, with a search for lower electronic states, 3 runs (156 to 161 atoms): 96 to 1,178 s each on 16 vCPUs (AMD EPYC).", "r²SCAN+rVV10 single point on a slab in our DFT code, with a search for lower electronic states, 2 runs (156 to 161 atoms): 490 to 575 s each on 16 vCPUs (AMD EPYC).", "optB88-vdW single point on a slab in our DFT code, with a search for lower electronic states, 2 runs (156 to 161 atoms): 174 to 203 s each on 16 vCPUs (AMD EPYC).", "RPBE single point on a slab in our DFT code, with a search for lower electronic states, 2 runs (156 to 161 atoms): 143 to 172 s each on 16 vCPUs (AMD EPYC, Intel Xeon).", "rev-vdW-DF2 force constants of an adsorbate by finite differences in our DFT code (161 atoms): 1,181 s on 16 vCPUs (AMD EPYC)."]}